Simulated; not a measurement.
{"formula": "LuSi", "space_group": "Cmcm", "property": "relaxed structure and ground state", "method": {"name": "AM05", "program": "VASP 6.6.1", "in_general": "The crystal is relaxed with density functional theory in VASP, a plane-wave PAW code, using AM05, a GGA functional, with spin. DFT starts from a learned potential's guess (PET-MAD or PET-OMat) where that lies near the starting structure, and from the starting structure too where the guess goes far. A few collinear magnetic orders are tried wherever a moment survives, and the relaxation keeps the starting symmetry unless such an order lowers it. All this is at 0 K, for perfectly ordered crystals, without zero-point energy, spin–orbit coupling, a Hubbard U or long-range dispersion forces. VASP gives the energies, forces and stresses, and our own optimiser moves the atoms and the cell, with the stress corrected for the finite cutoff."}, "values": {"volume_Å3_per_atom": 19.38, "density_g_per_cm3": 8.7, "formation_energy_eV_per_atom": -0.874, "band_gap_eV": 0.0, "magnetic_order": "none"}, "structure": {"cell": {"a": 4.097, "b": 10.168, "c": 3.722}, "sites": [["Lu", "4c", 0, 0.1406, 0.25], ["Si", "4c", 0, 0.4214, 0.25]], "relaxed_in": "AM05", "starting_structure": "a calculated one from the Materials Project", "before_relaxation": {"space_group": "Cmcm", "cell": {"a": 4.155, "b": 10.261, "c": 3.744}, "sites": [["Lu", "4c", 0, 0.1407, 0.25], ["Si", "4c", 0, 0.4216, 0.25]]}}, "notes_on_the_results": {"notes": ["Relaxed LuSi: space group Cmcm, 4 atoms in the primitive cell, 19.38 Å³ per atom, 8.70 g/cm³", "Neighbours: Lu has 7 Si (4 at 2.84, 1 at 2.86 and 2 at 3.03 Å) and 6 Lu (2 at 3.41 and 4 at 3.55 Å). Si has 2 Si at 2.45 Å (99° apart) and 7 Lu (4 at 2.84, 1 at 2.86 and 2 at 3.03 Å).", "Formation energy: −0.874 eV per atom, from hcp Lu (space group P6_3/mmc) and Si (space group Fd-3m).", "Magnetism: no moments. No lower state came from starting with parallel spins.", "Band gap (AM05): none, so it is a metal. The density of states at the Fermi level, averaged over about 0.1 eV, is 0.46 per eV per atom."]}, "run_times": {"this_calculation": ["VASP, AM05 single point, 3 runs (4 atoms, light settings): from 17 s (75 k-points, spin-polarised) to 38 s (336 k-points, spin-polarised) on 16 vCPUs (AMD EPYC), summing to 74 s.", "The learned potential PET-OMat, finite-difference Hessian to precondition DFT's relaxation, 2 runs (4 atoms): 11 to 12 s each on 4 vCPUs (AMD EPYC).", "VASP, AM05 relaxation, 2 runs (4 atoms, 4 steps): 76 s (240 k-points) and 2.7 min (1,408 k-points) on 16 vCPUs (AMD EPYC).", "VASP, AM05 single point with band energies (4 atoms, 576 k-points, bands at 250 k-points): 54 s on 16 vCPUs (AMD EPYC).", "Together these used 99 vCPU-minutes."]}}